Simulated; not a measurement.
{"formula": "EuNi5In", "space_group": "R-3m", "property": "magnetic ground state among collinear orders", "method": {"name": "r²SCAN", "program": "dft", "known_error": "On metals of V to Ni other than oxides and halides in our tests, it told rightly whether a magnet has a net moment or is an antiferromagnet in 82 of 96, made strong magnets' net moments 14% too large on average, and gave moments to 13 of 22 that have no magnetic order. Its competing phases and elements may have used one too. Put on one zero, their energies agreed within 0.13 meV per atom in nine of ten, but about one magnetic run in fifty ended in another state."}, "notes": ["The moments are spins alone, and a site's is that within a sphere whose radius is about 0.4 of its atom's shortest bond.", "A label such as Eu1 counts that element's sites, in the structure's order.", "The polarisation is averaged over about 0.1 eV.", "Moments that are too large can reverse the polarisation's sign, as they do in iron.", "Eu's filled 4f levels lie too high, and can add states of one spin at the Fermi level, so the polarisation may be far too large.", "r²SCAN puts Eu's filled 4f levels too high, which narrows the gap of a compound of divalent Eu or closes it, and its volume can be 5% too small. It also binds trivalent Eu too weakly, by about 0.6 eV for each Eu atom beyond its usual error, in our test against measurement.", "In our tests r²SCAN made most magnetic metals' net moments too large, a few by over half. A weak moment can be several times too large, and even a large one may not be real."], "caution": "Some of these results are doubtful; see the notes after them.", "structure": {"cell": {"a": 4.88, "c": 29.474}, "sites": [["Eu", "3a", 0, 0, 0], ["Eu", "3b", 0, 0, 0.5], ["Ni", "6c", 0, 0, 0.1662], ["Ni", "6c", 0, 0, 0.3001], ["Ni", "18h", 0.1659, 0.8341, 0.9007], ["In", "6c", 0, 0, 0.3896]], "relaxed_in": "r²SCAN", "starting_structure": "a measured one from the Crystallography Open Database"}, "values": {"magnetic_order": "ferrimagnetic", "kind_of_order_is_decided_in_this_method": true, "net_moment_μB_per_formula_unit": 5.28, "magnetisation_T": 0.61, "site_moments_μB": {"Eu1": 6.68, "Eu2": 6.56, "Ni1": -0.53, "Ni2": -0.19, "Ni3": -0.4}, "spin_polarisation_at_fermi_level_percent": 50, "list_of_orders": [{"order": "the ground state's order (spins opposed in none of the Ni3–Ni3 pairs at 2.45 Å, none of the Ni1–Ni1 pairs at 2.81 Å, none of the Eu1–Eu2 pairs at 5.67 Å and all of the Eu2–Ni1 pairs at 2.81 Å)", "energy_meV_per_magnetic_atom": -31}, {"order": "spins opposed in none of the Ni3–Ni3 pairs at 2.45 Å, none of the Ni1–Ni1 pairs at 2.81 Å, all of the Eu1–Eu2 pairs at 5.67 Å and all of the Eu2–Ni1 pairs at 2.81 Å", "energy_meV_per_magnetic_atom": -23}, {"order": "spins opposed in none of the Ni3–Ni3 pairs at 2.45 Å, none of the Ni1–Ni1 pairs at 2.81 Å, all of the Eu1–Eu2 pairs at 5.67 Å and none of the Eu2–Ni1 pairs at 2.81 Å", "energy_meV_per_magnetic_atom": -11.5}, {"order": "parallel spins (0.3 μB on Ni)", "energy_meV_per_magnetic_atom": 0}]}, "ground_state": {"method": "r²SCAN", "program": "dft", "energy_above_hull_meV_per_atom": 8}, "notes_on_the_results": {"notes": ["By their coarse meshes of k-points, the list's energies can be several meV off.", "Spins are opposed in all of the Eu2–Ni1 pairs at 2.82 Å and in none of the Ni1–Ni1 pairs at 2.82 Å.", "This is the lowest state found from 79 collinear starts. The list's distances and energies, per magnetic atom, are from rougher runs with fewer k-points, on the structure relaxed from parallel spins. With the two compared states relaxed and with the full k-points, this state lies 35 meV per magnetic atom below parallel spins. The list leaves out further states, from +15.6 up. The atoms that count as magnetic here are all of the Eu and 1/5 of the Ni."]}}